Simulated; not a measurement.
{"formula": "ErPdIn", "space_group": "P-62m", "property": "relaxed structure and formation energy", "method": {"name": "r²SCAN", "program": "our DFT code", "known_error": "On compounds of trivalent lanthanides with 4f in the core in our tests, it missed measured volumes by 1.5% and five formation enthalpies by 0.1 eV per atom on average. Its competing phases and elements may have used one too. Put on one zero, their energies agreed within 0.13 meV per atom in nine of ten, but about one magnetic run in fifty ended in another state."}, "notes": ["A learned potential took the relaxation's first steps, and DFT finished it. No distortion of lower symmetry was looked for, except any that an order of spins or orbitals brings, so the crystal may be unstable against one.", "The hull is built from a list of measured and predicted phases of these elements, in the same method. Most of those were relaxed by a learned potential and then loosely by DFT, which in a few left the potential's cell as it was.", "The states at the Fermi level are averaged over about 0.1 eV.", "A label such as Pd1 counts that element's sites, in the structure's order.", "Er is calculated as trivalent, with its 4f electrons held in the core, so their moment and levels are left out. Its PAW file is pslibrary's, regenerated with an added f projector that was set by agreement with VASP.", "Holding 4f in the core leaves false steps in formation energy from one lanthanide to the next. The energy above the hull mostly cancels these steps. A frozen 4f shell overstates the lanthanides' contraction. In our r²SCAN tests against measured cells, insulators' volumes were typically 2% too large with Pr or Nd and 1 to 2% too small with Dy to Tm, against 0.5% too large with Y, La or Lu."], "caution": "Some of these results are doubtful; see the notes after them.", "structure": {"cell": {"a": 7.653, "c": 3.757}, "sites": [["Er", "3f", 0.4069, 0, 0], ["Pd", "1a", 0, 0, 0], ["Pd", "2d", "1/3", "2/3", 0.5], ["In", "3g", 0.7387, 0, 0.5]], "relaxed_in": "r²SCAN", "before_relaxation": {"source": "a calculated one from the Materials Project", "space_group": "P-62m", "cell": {"a": 7.663, "c": 3.757}, "sites": [["Er", "3f", 0.4066, 0, 0], ["Pd", "1a", 0, 0, 0], ["Pd", "2d", "1/3", "2/3", 0.5], ["In", "3g", 0.738, 0, 0.5]]}}, "values": {"formation_energy_eV_per_atom": -0.912, "energy_above_hull_meV_per_atom": 0, "band_gap_eV": 0.0, "states_at_fermi_level_per_eV_per_atom": 0.71, "unenhanced_sommerfeld_coefficient_mJ_per_K2_per_mol_of_atoms": 1.67, "density_g_per_cm3": 10.16, "volume_Å3_per_atom": 21.17, "magnetic_order_without_4f_moments": "none", "dimensions_of_bonding": 3, "is_polar": false, "nearest_neighbours_Å": {"Pd–In": 2.74, "Er–Pd": 2.99}, "neighbours": {"Er": "5 Pd (4 at 2.99 and 1 at 3.11 Å) and 6 In (2 at 3.16 and 4 at 3.32 Å)", "Pd1": "6 In at 2.74 Å and 3 Er at 3.11 Å", "Pd2": "3 In at 2.87 Å and 6 Er at 2.99 Å", "In": "4 Pd (2 at 2.74 and 2 at 2.87 Å) and 6 Er (2 at 3.16 and 4 at 3.32 Å)"}, "shortest_distances_of_other_pairs_Å": {"In–In": 3.46, "Er–Er": 3.76, "Pd–Pd": 3.76}, "lowest_mixture_of_other_formulas": [{"formula": "Er3Pd2In4", "space_group": "P-6", "share_of_atoms": 0.5, "formation_energy_eV_per_atom": -0.818, "structure_is_by_analogy": true}, {"formula": "Er2Pd2In", "space_group": "P4/mbm", "share_of_atoms": 0.278, "formation_energy_eV_per_atom": -0.963, "structure_is_from": "the Materials Project"}, {"formula": "ErPd2In", "space_group": "Fm-3m", "share_of_atoms": 0.222, "formation_energy_eV_per_atom": -0.912, "structure_is_from": "the Materials Project"}], "energy_above_that_mixture_meV_per_atom": -33}, "measured": ["The measured magnetic order is ferromagnetic, by neutron diffraction, at low temperature (quoted by Gupta and Suresh, arXiv:1408.3238, 2014). The calculation holds the 4f electrons of Er in the core, and so leaves out their moments.", "The measured Curie temperature is 12.3 K, by magnetisation measurements (quoted by Gupta and Suresh, arXiv:1408.3238, 2014). The calculation holds the 4f electrons of Er in the core, and so leaves out their moments.", "The measured direction of the moments is along c, by neutron diffraction (quoted by Gupta and Suresh, arXiv:1408.3238, 2014). The calculation holds the 4f electrons of Er in the core, and so leaves out their moments.", "A real order can be non-collinear, or repeat over a longer distance than any of the few arrangements that are calculated."], "notes_on_the_results": {"notes": ["The formation energy is relative to hcp Er (taken without spin, though weak 5d moments would lower it by about 20 meV per atom), fcc Pd (ferromagnetic in r²SCAN, unlike the real metal; the moments lower it by about 10 meV per atom) and tetragonal In.", "Learned potentials relaxed some other structures of this formula and put them higher, and DFT didn't calculate them, so one may still be lower. The nearest is in space group Pnma, and is estimated to lie about 30 meV per atom higher.", "The relaxed crystal is itself among the listed phases, one from the Materials Project, and the Materials Project or the COD lists a sample in its space group.", "No lower state came from starting with parallel or opposed spins."]}, "run_times": {"relaxation_and_ground_state": ["The learned potential PET-OMat, first guess at the structure, which DFT may not use (9 atoms): 11 s on 4 vCPUs (AMD EPYC).", "Our DFT code, r²SCAN single point, 9 runs: from 12 s (9 atoms, 250 k-points, light settings) to 40 s (18 atoms, 5×5×5 k-mesh, spin-polarised, light settings) on 4 vCPUs (AMD EPYC), summing to 3.4 min.", "Our DFT code, r²SCAN single point, 3 runs (18 atoms, spin-polarised, light settings): from 25 s (5×5×5 k-mesh) to 67 s (180 k-points) on 16 vCPUs (AMD EPYC), summing to 2.1 min.", "Our DFT code, r²SCAN relaxation (9 atoms, 250 k-points, 4 steps): 23 s on 4 vCPUs (AMD EPYC).", "Our DFT code, r²SCAN relaxation (9 atoms, 637 k-points, 5 steps): 17 s on 16 vCPUs (AMD EPYC).", "Our DFT code, r²SCAN single point with band energies (9 atoms, 275 k-points, bands at 132 k-points): 15 s on 16 vCPUs (AMD EPYC).", "Together these used 58 vCPU-minutes."]}}